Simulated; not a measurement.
{"formula": "Sr4GeS5", "space_group": "I4", "property": "spontaneous polarisation and its reversal", "method": {"name": "r²SCAN+rVV10, by the Berry phase along a path from a relaxed non-polar structure, at 0 K", "program": "The DFT code, with our own scripts for that structure, the path, the branch and the barrier", "known_error": "In our tests on 22 ferroelectric phases, the polarisation at 0 K was typically 28% from the one measured at finite temperature and usually too high, by half or more in all five with barriers under 5 meV per atom. At worst it was 6.6 times the measured one in SrBi₂Ta₂O₉ and 3.5 times in Sn₂P₂S₆, or 1.9 and 2.3 times other published values, which we took up only after seeing those misses. No measurement tests the barrier or the field."}, "notes": ["The polarisation is the change from the reference, a non-polar structure halfway to the reversed crystal, on the one branch that the Berry phase follows over 5 points of a path from there to the crystal, which are interpolated and not relaxed. It is the charge that this route carries, and one that moves other atoms, or turns whole molecules, can give another size or the opposite sign.", "The reference was relaxed with its symmetry held, and is given with its own axes, origin and order of sites.", "The shifts of the crystal's sites run from the reference to the crystal, and are measured from the mean of the S atoms.", "The reference is the top of the path. Another route could be easier.", "The ideal field comes from the path's steepest slope of the energy against the polarisation, with the whole crystal turning over at once. Real crystals switch at far lower fields, by moving the walls between domains, if they don't break down first.", "References were sought only in the crystal's primitive cell. An antipolar order that needs a larger cell wasn't tried, and could lie far lower, even below the crystal.", "The remaining notes are on the crystal's structure and ground state.", "The gap in r²SCAN+rVV10 is typically 20 to 30% too narrow, by our tests."], "caution": "Some of these results are doubtful; see the notes after them.", "structure": {"cell": {"a": 9.37, "c": 5.976}, "sites": [["Sr", "8c", 0.1006, 0.2996, 0], ["Ge", "2a", 0, 0, 0.4682], ["S", "2a", 0, 0, 0.0734], ["S", "8c", 0.0974, 0.2937, 0.4987]], "relaxed_in": "r²SCAN+rVV10", "starting_structure": "a calculated one from the Alexandria database"}, "values": {"spontaneous_polarisation_μC_per_cm2": 14.6, "switching_barrier_upper_bound_meV_per_atom": 25.9, "polar_well_depth_upper_bound_meV_per_atom": 25.9, "ideal_switching_field_upper_bound_MV_per_cm": 18.6, "its_components_along_the_axes_μC_per_cm2": {"c": -14.6}, "quanta_between_branches_μC_per_cm2": {"c": 36.5}, "shifts_along_the_polarisation_Å": {"Sr": 0.08, "Ge": 0.27, "S1": -0.36, "S2": 0.09}, "reference_band_gap_eV": 2.05, "reference_energy_above_the_crystal_meV_per_atom": 25.9, "reference_structure": {"space_group": "I4/m", "cell": {"a": 9.347, "c": 5.922}, "sites": [["Sr", "8h", 0.2022, 0.401, 0], ["Ge", "2a", 0, 0, 0], ["S", "2b", 0, 0, 0.5], ["S", "8h", 0.095, 0.7106, 0]]}}, "ground_state": {"method": "r²SCAN+rVV10", "program": "dft", "energy_above_hull_meV_per_atom": 69, "magnetic_order": "none"}, "notes_on_the_results": {"notes": ["The path has a gap at every point that was calculated.", "The search went on to far references, which take a large shear, or a shift of over 1.2 Å for some atom or 0.56 Å as a root mean square. Their paths' values are printed only for comparison, since a real crystal may well not switch by so long a route.", "A far one, in space group I4/mmm, lies 234 meV per atom above the crystal. Its unrelaxed path's barrier is 234 meV per atom, and it carries 14.6 μC/cm².", "A far one, in space group P-1, lies 425 meV per atom above the crystal. Its unrelaxed path's barrier is 425 meV per atom, and it carries 21.9 μC/cm²."]}, "run_times": {"this_property": ["r²SCAN+rVV10 relaxation, 2 runs (10 atoms, 32 k-points, 6 steps): 13 to 16 s each on 4 vCPUs (Intel Xeon).", "r²SCAN+rVV10 relaxation, 4 runs (10 atoms): from 6 s (160 k-points, 3 steps) to 20 s (48 k-points, 9 steps) on 16 vCPUs, summing to 43 s.", "r²SCAN+rVV10 single point with band energies, 4 runs (10 atoms, 32 k-points): from 10 s (bands at 9 k-points) to 15 s (bands at 42 k-points) on 4 vCPUs (Intel Xeon), summing to 50 s.", "r²SCAN+rVV10 single point with band energies, 3 runs (10 atoms, 80 k-points): from 9 s (bands at 75 k-points) to 20 s (bands at 246 k-points) on 16 vCPUs (Intel Xeon), summing to 39 s.", "r²SCAN+rVV10 single point with Berry-phase polarisation, 14 runs (10 atoms, 6×6×6 k-mesh): 16 to 26 s each on 4 vCPUs (Intel Xeon), summing to 5.1 min.", "r²SCAN+rVV10 single point with Berry-phase polarisation, 10 runs (10 atoms, 7×7×7 k-mesh): 12 to 47 s each on 16 vCPUs, summing to 5.8 min.", "The learned potential PET-OMat, screening of polarisation-switching paths (10 atoms, 2 paths): 12 s on 4 vCPUs (Intel Xeon).", "r²SCAN+rVV10 single point (10 atoms, 168 k-points): 7 s on 16 vCPUs (AMD EPYC).", "Together these used 2.4 vCPU-hours."]}}